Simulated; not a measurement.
{"formula": "Cs3CePa3Se8", "space_group": "R-3m", "property": "magnetic ground state among collinear orders", "method": {"name": "r²SCAN+rVV10", "program": "dft", "known_error": "On compounds of Ce, Yb and the actinides in our tests, it told rightly whether a magnet has a net moment or is an antiferromagnet in 29 of 41, and gave moments to 30 of 43 that have no magnetic order. Its competing phases and elements may have used any of our builds. Put on one zero, their energies agreed within 0.13 meV per atom in nine of ten, but about one magnetic run in fifty ended in another state."}, "notes": ["The moments are spins alone, and a site's is that within a sphere whose radius is about 0.4 of its atom's shortest bond.", "The values with spin–orbit coupling rest on a further run, with no atom moved and the spins started along c. All the others leave it out. A small change in Ce's spin doesn't show that the coupling matters little.", "The polarisation is averaged over about 0.1 eV.", "Few compounds of Pa have been made, so a missing competing phase is likelier than usual.", "r²SCAN leaves the 4f electron of trivalent Ce at the Fermi level, which can make an insulator a metal. A partly filled 4f shell has several states in r²SCAN, and a calculation can end in one that is up to 0.1 eV per atom above the lowest.", "A partly filled 5f shell has several states in r²SCAN, and a calculation can end in one that is up to 0.1 eV per atom above the lowest, with another gap and another ranking of the magnetic orders.", "The moments on protactinium are the spins alone, without the orbital moment, which opposes the spin and is usually as large or larger. The real moments on protactinium, and their order, may be quite different, or they may vanish.", "r²SCAN+rVV10 can give a metal moments that are too large, or that the real one lacks, and can choose the wrong order.", "The moment on Ce is the spin alone, without the orbital moment, which opposes the spin and is usually larger."], "caution": "Some of these results are doubtful; see the notes after them.", "values": {"magnetic_order": "ferromagnetic", "kind_of_order_is_decided_in_this_method": false, "net_moment_μB_per_formula_unit": 6.0, "magnetisation_T": 0.13, "site_moments_μB": {"Ce": 1.06, "Pa": 1.26}, "spin_polarisation_at_fermi_level_percent": 100, "whole_band_gap_of_the_insulating_spin_eV": 2.6, "with_spin_orbit": {"sizes_of_spin_moments_μB": {"Ce": 1.06, "Pa": 1.15}, "net_spin_moment_μB_per_formula_unit": 5.76}, "without_it_on_the_same_k_points": {"sizes_of_spin_moments_μB": {"Ce": 1.06, "Pa": 1.25}, "net_spin_moment_μB_per_formula_unit": 6.0}, "list_of_orders": [{"order": "spins opposed in none of the Pa–Pa pairs at 4.23 Å and all of the Ce–Pa pairs at 8.83 Å", "energy_meV_per_magnetic_atom": -48}, {"order": "parallel spins", "energy_meV_per_magnetic_atom": 0}, {"order": "parallel spins with another filling of the orbitals", "energy_meV_per_magnetic_atom": 8.2}]}, "structure": {"cell": {"a": 8.468, "c": 25.444}, "sites": [["Cs", "9d", 0.5, 0, 0.5], ["Ce", "3a", 0, 0, 0], ["Pa", "9e", 0.5, 0, 0], ["Se", "6c", 0, 0, 0.2694], ["Se", "18h", 0.1628, 0.8372, 0.6032]], "relaxed_in": "r²SCAN+rVV10", "starting_structure": "a calculated one from the Alexandria database"}, "ground_state": {"method": "r²SCAN+rVV10", "program": "dft", "energy_above_hull_meV_per_atom": 39}, "notes_on_the_results": {"notes": ["By their coarse meshes of k-points, the list's energies can be several meV off.", "The magnetic order is undecided, since the lowest states are too close to rank with confidence. One of them has opposed spins and no net moment, and the values are for another.", "This is the lowest state found from eight collinear starts. The list's distances and energies, per Ce or Pa atom, are from rougher runs with fewer k-points, on the structure relaxed from parallel spins. With the two compared states relaxed and with the full k-points, the best other state lies 1.8 meV per Ce or Pa atom higher. The list leaves out further states, from +67 up.", "The rougher runs and the final ones disagree by far more than their k-points explain, so they probably reached different fillings of the orbitals. So the differences from parallel spins in the list aren't couplings of the spins, and the order is in doubt.", "It is a half-metal, with its gap in the minority spin. r²SCAN puts the filled 5f levels of protactinium too high and the empty ones too low, which can close a gap, and then makes its magnetic order and spin polarisation unreliable.", "Spin–orbit coupling takes the ground state's density of states at the Fermi level from 0.51 to 0.69 per eV per atom. So large a change may come from a sharp peak, and is then unreliable."]}}